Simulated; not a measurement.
{"material": "amorphous SiO₂/largely crystalline HfO₂ with an oxide layer of 75% Ba and 25% Yb", "family": "dipole layers between amorphous silica and largely crystalline hafnia", "design": {"dopant": "Yb", "codopant": "Ba", "share": 75}, "added_cations_1e14_per_cm2": {"Ba": 5.44, "Yb": 1.81}, "method": "Learned potentials made this structure. NEP89 quenched the two films, and PET-MAD relaxed them, and then, with every mass set to 25 u, melted the middle of the stack at 5000 K, held it at 3200 K for 4.5 ps, cooled it to 1400 K in 9 ps and then to 100 K, and relaxed it. r²SCAN in VASP at 420 eV (PAW, Γ point, dipole correction) then relaxed it for up to 12 steps, towards 0.12 eV/Å. Atoms tagged 0 stayed where the potentials put them, and those tagged 2 moved as one body. A threshold shift is the vacuum step of a blank, which is the same stack with a layer of HfO₂, less this stack's. The learned potential is poor for open 4f shells, so it melted Lu in place of Yb, and only the DFT relaxation tells the two apart. There Yb is trivalent, with its 4f electrons held in the core, so their levels are left out of the gap. Our DFT code has no PAW file of Eu, Gd or Yb with 4f in the core, so VASP calculated these cells. The undoped ones are our DFT code's.", "check_against_measurements": "This method missed its check: for six elements, differences between mean shifts were 0.32 V off, where 0.25 was allowed and predicting no change gives 0.44. That supports a large change's direction, and not its size. The other quantities are unchecked. No measured shift was compared for Ba. No measured shift was compared for Yb.", "limits": "There is no silicon channel, gate metal or fixed charge, and the layer was put at the interface by hand. The potentials have no explicit long-range electrostatics. PET-MAD's energies favour large dipoles more than r²SCAN's do, so it probably exaggerates differences between layers. The slab's free faces can set its gap. The melt's height is fixed by an assumed volume for each oxide, which the added thickness mostly repeats.", "note": "This is one small glass. Its step scatters from glass to glass by 0.6 to 1.2 V, depending on the layer, so only the mean of many is a prediction. A state's shares are of its weight inside VASP's PAW spheres, and another division would give other shares.", "zero_of_the_shifts": "The blank only adds HfO₂ to HfO₂, which should shift nothing, yet its vacuum step lies 0.26 ± 0.05 V from that of the stack with no layer, for an unknown cause. So the zero of these shifts is unsure by about that much, and those from the blank were mostly more negative than the measured ones.", "threshold_shift_of_all_cells_V": {"mean": -1.179, "standard_error": 0.086, "cells": 127, "mean_from_the_stack_with_no_layer": -0.911}, "r2SCAN": {"vacuum_step_hafnia_less_silica_eV": -1.108, "slab_gap_eV": 3.922, "highest_filled_state_shares": {"O": 0.98, "Si": 0.01, "Hf": 0.0, "Ba": 0.01, "Yb": 0.0}, "lowest_empty_state_shares": {"O": 0.32, "Si": 0.05, "Hf": 0.27, "Ba": 0.27, "Yb": 0.08}, "threshold_shift_V": 0.14, "largest_force_left_eV_per_angstrom": 0.198, "dopants": {"Ba": {"effective_coordination_number": 5.48, "oxygen_bond_angstrom": 2.713, "share_of_its_oxygens_on_Si": 0.56, "share_of_its_oxygens_on_Hf": 0.56}, "Yb": {"effective_coordination_number": 4.93, "oxygen_bond_angstrom": 2.208, "share_of_its_oxygens_on_Si": 0.56, "share_of_its_oxygens_on_Hf": 0.33}}, "Si_O_Si_bridges": 39, "oxygens_on_one_Si": 18, "O_O_bonds": 0}, "structure_from_the_learned_potentials": {"cell_angstrom": [10.5, 10.5, 30.0], "elements": "O O O Si O O Si O O Si Si Si O O Si Si O Si O Si O Si Si Si O O Si O Si O O O Si Si O O Si O O Si O O Si O O O O O O O O O O Si O Si Si O O Si O O O O O O O O Si O O O O Hf Hf O O O O O O O O Hf Hf O O Hf O O O Hf O O O O Hf Hf O O O O Hf O Hf O O O Hf O Hf Hf O O O O O Hf Hf Hf O O O Hf Hf O O Hf O Hf O O O Hf O Hf O O O O Hf O Hf O Ba O Ba O O O Ba Yb O O O O Ba Yb Ba Ba O", "tags": "01101111001111000100001000001101110101111011110100001100111001111000101021211221222121121211111111222211122221221211122112212211122222112112221111111111111111111", "positions_angstrom": [[9.99, 1.163, 5.62], [7.05, 1.217, 11.112], [1.767, 7.462, 18.688], [6.334, 0.602, 7.41], [10.298, 8.455, 9.604], [5.026, 5.871, 11.926], [6.979, 2.737, 11.701], [10.009, 8.05, 12.363], [8.33, 4.993, 8.113], [7.31, 4.896, 9.377], [0.18, 1.878, 9.541], [4.369, 8.462, 10.16], [8.556, 9.654, 11.138], [0.251, 2.797, 10.852], [10.016, 8.405, 8.001], [2.273, 7.023, 7.23], [2.165, 5.665, 6.332], [6.287, 6.829, 11.55], [5.89, 4.426, 8.696], [10.462, 2.546, 6.409], [2.137, 4.033, 8.402], [7.879, 7.685, 6.187], [2.3, 0.223, 10.65], [8.198, 4.75, 6.496], [9.816, 9.944, 7.5], [5.176, 10.099, 6.858], [4.969, 8.501, 7.08], [7.59, 0.715, 6.392], [4.108, 2.011, 12.668], [7.187, 6.244, 10.277], [8.616, 7.689, 7.624], [2.955, 1.286, 11.698], [0.65, 1.408, 16.748], [10.16, 9.017, 11.099], [2.608, 6.528, 8.755], [7.593, 3.745, 10.509], [9.007, 10.452, 6.175], [2.245, 1.593, 16.517], [2.716, 4.995, 10.873], [7.932, 0.344, 10.093], [1.005, 9.988, 11.465], [3.49, 7.952, 6.636], [2.324, 6.466, 17.59], [7.269, 6.994, 12.795], [9.321, 0.988, 9.72], [4.811, 0.752, 13.429], [8.546, 9.016, 5.423], [7.928, 3.016, 12.955], [6.987, 0.029, 8.775], [0.841, 7.789, 7.279], [8.214, 6.169, 5.653], [1.482, 3.083, 6.049], [2.682, 6.216, 13.265], [5.258, 0.384, 14.962], [6.249, 7.796, 6.342], [5.566, 3.624, 7.297], [1.866, 5.246, 9.48], [5.728, 8.323, 11.103], [1.543, 0.947, 9.451], [2.477, 4.132, 6.817], [10.492, 2.224, 7.992], [5.35, 2.866, 11.997], [3.548, 9.859, 10.114], [3.314, 7.549, 10.995], [6.075, 7.504, 16.331], [5.664, 2.043, 7.61], [4.088, 3.887, 6.669], [4.992, 8.235, 8.669], [3.383, 6.137, 11.824], [6.736, 4.058, 6.249], [0.35, 5.554, 9.788], [9.41, 3.754, 6.066], [3.62, 0.393, 22.563], [8.64, 1.61, 19.09], [2.208, 5.65, 23.048], [3.13, 7.402, 16.521], [2.152, 9.245, 20.998], [8.829, 2.151, 24.528], [8.83, 9.147, 24.529], [1.854, 5.553, 20.937], [1.093, 0.4, 22.763], [6.344, 3.902, 22.763], [0.771, 9.151, 24.575], [6.537, 4.201, 19.713], [10.124, 0.4, 24.155], [4.228, 9.786, 15.578], [1.137, 5.782, 16.678], [2.209, 9.15, 23.048], [10.076, 1.834, 20.64], [8.83, 5.652, 24.53], [6.652, 4.729, 17.827], [3.138, 4.175, 19.824], [4.427, 2.819, 18.947], [1.176, 4.005, 18.974], [9.142, 3.847, 19.145], [0.097, 2.909, 16.242], [5.738, 7.149, 20.573], [3.94, 1.384, 17.575], [8.872, 7.394, 22.57], [3.579, 9.148, 24.521], [8.872, 0.396, 22.572], [0.77, 2.151, 24.576], [1.011, 7.536, 20.469], [4.609, 8.1, 19.248], [7.534, 6.544, 17.214], [6.345, 0.402, 22.762], [3.619, 3.897, 22.565], [1.091, 3.9, 22.76], [4.872, 7.4, 24.15], [7.093, 2.328, 20.285], [7.46, 9.151, 23.056], [2.207, 2.151, 23.047], [7.038, 8.828, 20.943], [6.018, 2.15, 24.576], [4.828, 5.23, 20.294], [5.111, 1.794, 15.835], [2.013, 2.474, 20.864], [4.872, 0.399, 24.148], [10.124, 3.9, 24.154], [4.684, 8.563, 17.228], [8.251, 1.713, 17.162], [1.094, 7.399, 22.762], [6.345, 7.402, 22.764], [10.299, 4.43, 17.451], [4.872, 3.9, 24.149], [6.019, 5.65, 24.577], [8.868, 5.281, 16.369], [8.605, 8.41, 19.61], [3.277, 5.258, 18.078], [7.459, 2.151, 23.054], [3.577, 2.148, 24.518], [3.579, 5.651, 24.52], [0.772, 5.649, 24.574], [10.124, 7.399, 24.154], [5.25, 10.405, 17.854], [0.129, 3.709, 20.68], [3.621, 7.396, 22.563], [7.223, 5.588, 20.98], [9.806, 6.753, 19.952], [8.869, 3.898, 22.572], [7.459, 5.651, 23.056], [6.019, 9.152, 24.576], [1.215, 0.441, 20.159], [9.032, 8.681, 14.92], [5.137, 0.177, 20.403], [10.368, 9.334, 20.098], [0.974, 8.217, 14.801], [8.802, 8.1, 17.57], [3.172, 2.936, 13.58], [0.213, 1.105, 18.307], [0.75, 1.992, 13.193], [8.458, 10.034, 16.513], [6.821, 10.343, 14.87], [10.498, 0.283, 15.777], [2.788, 0.475, 18.97], [7.014, 7.1, 19.044], [9.657, 5.286, 11.772], [7.911, 8.907, 13.306], [3.561, 4.818, 15.175], [7.374, 3.201, 15.49], [8.084, 10.247, 18.844]]}, "structure_after_r2SCAN": {"cell_angstrom": [10.5, 10.5, 30.0], "elements": "O O O Si O O Si O O Si Si Si O O Si Si O Si O Si O Si Si Si O O Si O Si O O O Si Si O O Si O O Si O O Si O O O O O O O O O O Si O Si Si O O Si O O O O O O O O Si O O O O Hf Hf O O O O O O O O Hf Hf O O Hf O O O Hf O O O O Hf Hf O O O O Hf O Hf O O O Hf O Hf Hf O O O O O Hf Hf Hf O O O Hf Hf O O Hf O Hf O O O Hf O Hf O O O O Hf O Hf O Ba O Ba O O O Ba Yb O O O O Ba Yb Ba Ba O", "tags": "01101111001111000100001000001101110101111011110100001100111001111000101021211221222121121211111111222211122221221211122112212211122222112112221111111111111111111", "positions_angstrom": [[9.99, 1.163, 5.62], [7.18, 1.211, 11.128], [2.823, 7.383, 18.36], [6.334, 0.602, 7.41], [10.361, 8.437, 9.572], [5.014, 5.84, 11.938], [7.044, 2.755, 11.622], [10.076, 7.973, 12.281], [8.33, 4.993, 8.113], [7.31, 4.896, 9.377], [0.218, 1.866, 9.533], [4.402, 8.46, 10.159], [8.615, 9.601, 11.086], [0.316, 2.778, 10.844], [10.016, 8.405, 8.001], [2.273, 7.023, 7.23], [2.165, 5.665, 6.332], [6.291, 6.797, 11.562], [5.89, 4.426, 8.696], [10.462, 2.546, 6.409], [2.137, 4.033, 8.402], [7.879, 7.685, 6.187], [2.334, 0.211, 10.592], [8.198, 4.75, 6.496], [9.816, 9.944, 7.5], [5.176, 10.099, 6.858], [4.969, 8.501, 7.08], [7.59, 0.715, 6.392], [4.245, 1.978, 12.502], [7.164, 6.224, 10.284], [8.616, 7.689, 7.624], [3.023, 1.27, 11.617], [1.231, 1.317, 16.501], [10.229, 8.988, 11.061], [2.608, 6.528, 8.755], [7.68, 3.713, 10.422], [9.007, 10.452, 6.175], [2.815, 1.475, 16.228], [2.705, 4.986, 10.84], [7.987, 0.316, 10.076], [1.056, 9.968, 11.412], [3.49, 7.952, 6.636], [3.239, 6.346, 17.222], [7.267, 6.891, 12.818], [9.38, 0.949, 9.704], [5.02, 0.702, 13.167], [8.546, 9.016, 5.423], [7.9, 3.161, 12.905], [6.987, 0.029, 8.775], [0.841, 7.789, 7.279], [8.214, 6.169, 5.653], [1.482, 3.083, 6.049], [2.712, 6.178, 13.229], [5.703, 0.468, 14.634], [6.249, 7.796, 6.342], [5.566, 3.624, 7.297], [1.846, 5.247, 9.457], [5.746, 8.292, 11.12], [1.579, 0.936, 9.396], [2.477, 4.132, 6.817], [10.492, 2.224, 7.992], [5.406, 2.886, 11.775], [3.588, 9.85, 10.076], [3.338, 7.545, 10.976], [6.916, 7.759, 16.115], [5.664, 2.043, 7.61], [4.088, 3.887, 6.669], [4.992, 8.235, 8.669], [3.371, 6.128, 11.779], [6.736, 4.058, 6.249], [0.332, 5.56, 9.747], [9.41, 3.754, 6.066], [4.523, 0.258, 22.17], [9.469, 1.454, 18.902], [3.11, 5.515, 22.654], [4.052, 7.241, 16.129], [3.044, 9.091, 20.628], [9.731, 2.016, 24.134], [9.733, 9.012, 24.135], [2.785, 5.426, 20.567], [1.995, 0.266, 22.369], [7.246, 3.767, 22.37], [1.673, 9.016, 24.181], [7.54, 4.137, 19.363], [11.027, 0.265, 23.761], [4.726, 9.961, 15.492], [1.93, 5.728, 16.453], [3.111, 9.015, 22.655], [10.965, 1.717, 20.368], [9.732, 5.517, 24.136], [7.55, 4.75, 17.488], [4.038, 4.041, 19.404], [5.166, 2.623, 18.526], [1.995, 3.896, 18.645], [9.92, 3.724, 18.898], [0.664, 2.859, 16.119], [6.623, 7.038, 20.216], [4.583, 1.232, 17.16], [9.774, 7.26, 22.177], [4.481, 9.013, 24.128], [9.775, 0.26, 22.178], [1.672, 2.016, 24.182], [1.954, 7.379, 20.089], [5.536, 8.08, 18.942], [8.383, 6.634, 16.827], [7.247, 0.268, 22.369], [4.521, 3.762, 22.171], [1.993, 3.765, 22.366], [5.774, 7.265, 23.756], [7.946, 2.237, 20.064], [8.363, 9.016, 22.662], [3.109, 2.016, 22.654], [7.93, 8.68, 20.609], [6.92, 2.015, 24.183], [5.761, 5.1, 19.856], [5.658, 1.908, 15.445], [2.914, 2.315, 20.483], [5.774, 0.264, 23.755], [11.027, 3.764, 23.76], [5.394, 8.593, 16.982], [8.868, 1.576, 17.047], [1.996, 7.264, 22.368], [7.248, 7.267, 22.371], [11.055, 4.458, 17.26], [5.774, 3.765, 23.755], [6.921, 5.515, 24.183], [9.726, 5.354, 16.032], [9.52, 8.244, 19.334], [4.139, 5.084, 17.673], [8.361, 2.016, 22.661], [4.479, 2.013, 24.125], [4.481, 5.516, 24.126], [1.674, 5.514, 24.181], [11.026, 7.264, 23.76], [6.14, 10.409, 17.463], [1.025, 3.567, 20.362], [4.523, 7.261, 22.17], [8.141, 5.52, 20.612], [10.794, 6.558, 19.435], [9.772, 3.764, 22.178], [8.362, 5.516, 22.663], [6.921, 9.017, 24.182], [2.073, 0.279, 19.836], [9.236, 8.503, 14.842], [6.06, 0.139, 19.993], [11.262, 9.153, 19.803], [1.167, 7.898, 14.829], [9.716, 8.064, 17.305], [3.378, 2.897, 13.478], [0.947, 0.945, 18.074], [1.011, 2.006, 13.237], [8.85, 9.967, 16.382], [7.232, 10.404, 14.491], [10.935, 0.266, 15.528], [3.584, 0.226, 18.567], [7.915, 7.015, 18.696], [9.72, 5.225, 11.78], [8.097, 8.773, 13.242], [4.38, 4.813, 14.689], [8.03, 3.163, 15.469], [8.91, 10.099, 18.666]]}, "run_times": ["melt and quench of 2 cells with the learned potential PET-MAD, 64 runs (161 atoms): 2,278 to 5,481 s each on 4 vCPUs (AMD EPYC, Intel Xeon).", "r²SCAN relaxation in VASP, 127 runs (161 atoms): 1,347 to 9,140 s each on 16 vCPUs (AMD EPYC, Intel Xeon).", "HSE06 single point in VASP, 4 runs (161 atoms): 1,898 to 2,344 s each on 16 vCPUs (AMD EPYC)."]}